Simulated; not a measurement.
{"formula": "Zn3InGaO6", "space_group": "R3m", "property": "quasiparticle band gap", "method": {"name": "G₀W₀ from r²SCAN with the DFT code's correction for the incomplete basis and the self-energy's off-diagonal terms, without phonons or spin–orbit coupling, but for the values that name the coupling", "program": "The DFT code, with the basis correction and the off-diagonal terms from", "known_error": "In our tests on 8 compounds of Zn, G₀W₀ from r²SCAN with the basis correction and the self-energy's diagonal alone missed 4 measured band gaps by 0.3 eV on average (by 11% in the median) and by 0.6 at worst, and was too wide in 3 and too narrow in 1. It lay from 0.13 eV below to 1.20 eV above the 4 measured optical gaps, which excitons can lower, and differed from them by 18% in the median. Spin–orbit coupling was included in those tests. This record also has the off-diagonal terms, which usually narrow the gaps of Zn's oxides. With them and with spin–orbit coupling, in 3 compounds of Zn, G₀W₀ from r²SCAN missed 3 measured band gaps by 0.2 eV on average (by 9% in the median) and by 0.3 at worst, and was too wide in 2 and too narrow in 1."}, "notes": ["For the gap with spin–orbit coupling, each band edge is moved as the coupling moves it in r²SCAN.", "Excitons absorb light below this gap: by some tens of meV in a covalent semiconductor, by up to several tenths of an eV in an oxide, and by 1 to 4 eV where molecular ions or separate groups, such as NO₂⁻ or VO₄³⁻, hold them.", "Coordinates of k are in the reciprocal axes of the conventional cell."], "caution": "Some of these results are doubtful; see the notes after them.", "structure": {"cell": {"a": 3.288, "c": 41.393}, "sites": [["Zn", "3a", 0, 0, 0], ["Zn", "3a", 0, 0, 0.1243], ["Zn", "3a", 0, 0, 0.5197], ["In", "3a", 0, 0, 0.2599], ["Ga", "3a", 0, 0, 0.3955], ["O", "3a", 0, 0, 0.0624], ["O", "3a", 0, 0, 0.1719], ["O", "3a", 0, 0, 0.3481], ["O", "3a", 0, 0, 0.4431], ["O", "3a", 0, 0, 0.5671], ["O", "3a", 0, 0, 0.9528]], "relaxed_in": "r²SCAN", "starting_structure": "a calculated one from the Materials Project"}, "values": {"band_gap_eV": 3.47, "gap_type": "direct, or nearly so", "valence_top_at": "Γ", "conduction_bottom_at": "Γ", "least_direct_gap_eV": 3.47, "numerical_error_eV": 0.26, "quasiparticle_weight_at_valence_top": 0.76, "quasiparticle_weight_at_conduction_bottom": 0.83, "gap_between_the_same_states_in_r²SCAN_eV": 1.56, "gap_between_the_same_states_with_bare_exchange_eV": 11.6, "band_gap_with_spin_orbit_eV": 3.45, "least_direct_gap_with_spin_orbit_eV": 3.45}, "measured": ["Measured on InGaZn3O6 (amorphous): optical gap 2.95 eV (298 K, nominal target composition, film Zn content differs, Tauc plot)."], "ground_state": {"method": "r²SCAN", "program": "dft", "energy_above_hull_meV_per_atom": 14, "band_gap_eV": 1.56, "magnetic_order": "none"}, "notes_on_the_results": {"notes": ["Other k-points, in another valley or along a flat band, lie so near an edge in energy that whether the gap is direct is too close to tell. Taken at face value, the valence band is 0.06 eV lower at a point near k = (0.05, 0.05, 1.5) than at Γ.", "On 49 k-points, with the screening and the empty bands cut off at 100 eV, G₀W₀'s gap is an unconverged 2.95 eV between the two states that form the edges with the basis correction, but before the bands mix. Extrapolating the mesh, from 25 and 49 points, changes that by +0.06 eV. The DFT code's own correction for the incomplete basis, taken from two further runs on that finer mesh, one without it and one with it and with the program's own choice of bands and screening cutoff, changes it by +0.59 eV. The self-energy's off-diagonal terms, which let the bands mix, are from one more run on that mesh, and change the gap by −0.13 eV. The numerical error is about ±0.26 eV, mostly from the basis. The basis's share of that error isn't measured for this crystal, but is taken as 40% of the correction, and at least 0.25 eV. That of the mixing isn't estimated, and is left out.", "G₀W₀ more than doubles r²SCAN's gap, so it depends more than usual on that start. In our tests on 14 such crystals (with an extrapolated basis), a start from HSE06 gave 0.1 to 1.3 eV more, with a median of 0.45.", "Where r²SCAN mixes Zn's filled 3d levels into the valence top, the off-diagonal terms can undo part of that and raise the top, though no second code has checked by how much.", "The weights Z, the gaps between the same states and any remark on the bands' order are for the states before they mix.", "The compact d levels of Zn converge very slowly with the basis in GW, so where they form a band edge, the gap rests on the DFT code's correction for that basis, and may be off by a few tenths of an eV. Its accuracy isn't established for Zn, where the error may be larger.", "Spin–orbit coupling changes r²SCAN's gap by under 0.02 eV.", "The quasiparticle equation is linearised, but for the off-diagonal terms' effect, which is the difference between its roots with and without them. The weights Z are from the runs without the basis correction.", "The DFT code gives the quasiparticle levels and their correction for the basis, and our own scripts extrapolate them in k-points and interpolate them onto a denser mesh of k-points."]}, "run_times": {"this_property": ["G₀W₀@r²SCAN quasiparticle energies with their ground state, 2 runs (11 atoms, 342 bands, 100 eV screening cutoff): 21 s (25 k-points) and 34 s (49 k-points) on 4 vCPUs (Intel Xeon).", "r²SCAN single point with band energies (11 atoms, 100 k-points, bands at 7 k-points): 6 s on 4 vCPUs (Intel Xeon 6975P-C).", "G₀W₀@r²SCAN quasiparticle energies without the basis correction, with their ground state (11 atoms, 49 k-points, 342 bands, 100 eV screening cutoff): 93 s on 4 vCPUs (Intel Xeon).", "G₀W₀@r²SCAN quasiparticle energies with the basis correction, with their ground state (11 atoms, 49 k-points, 235 bands, 100 eV screening cutoff): 1.8 min on 4 vCPUs (Intel Xeon).", "G₀W₀@r²SCAN quasiparticle energies with the basis correction and off-diagonal terms, with their ground state (11 atoms, 49 k-points, 235 bands, 100 eV screening cutoff): 63 s on 4 vCPUs (Intel Xeon).", "r²SCAN+SOC single point with band energies (11 atoms, 100 k-points, with a search for the band edges over many further k-points): 50 s on 4 vCPUs (Intel Xeon 6975P-C).", "Together these used 25 vCPU-minutes."]}}